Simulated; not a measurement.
{"material": "amorphous SiO₂/largely crystalline HfO₂ with an oxide layer of 75% Ag and 25% C", "family": "dipole layers between amorphous silica and largely crystalline hafnia", "design": {"dopant": "C", "codopant": "Ag", "share": 75}, "added_cations_1e14_per_cm2": {"Ag": 5.44, "C": 1.81}, "method": "Learned potentials made this structure. NEP89 quenched the two films, and PET-MAD relaxed them, and then, with every mass set to 25 u, melted the middle of the stack at 5000 K, held it at 3200 K for 4.5 ps, cooled it to 1400 K in 9 ps and then to 100 K, and relaxed it. r²SCAN at 500 eV (PAW, Γ point, dipole correction) then relaxed it for up to 12 steps, towards 0.12 eV/Å. Atoms tagged 0 stayed where the potentials put them, and those tagged 2 moved as one body. The undoped stacks' and crystalline oxides' values were calculated beforehand in the DFT code, with the same PAW files. A threshold shift is the vacuum step of a blank, which is the same stack with a layer of HfO₂, less this stack's. In trials with C alone, no chain of bonds joined the silica to the hafnia in 12 of 16 cells. The shift of such a cell is that of two separate faces with the oxide between them, and not of a bonded gate stack. About half of the carbon was free CO₂.", "check_against_measurements": "This method missed its check: for six elements, differences between mean shifts were 0.32 V off, where 0.25 was allowed and predicting no change gives 0.44. That supports a large change's direction, and not its size. The other quantities are unchecked. No measured shift was compared for Ag. No measured shift was compared for C.", "limits": "There is no silicon channel, gate metal or fixed charge, and the layer was put at the interface by hand. The potentials have no explicit long-range electrostatics. PET-MAD's energies favour large dipoles more than r²SCAN's do, so it probably exaggerates differences between layers. The slab's free faces can set its gap. The melt's height is fixed by an assumed volume for each oxide, which the added thickness mostly repeats.", "note": "This is one small glass. Its step scatters from glass to glass by 0.6 to 1.2 V, depending on the layer, so only the mean of many is a prediction. A state's shares are as the DFT code divides it among the atoms, and another division would give other shares.", "zero_of_the_shifts": "The blank only adds HfO₂ to HfO₂, which should shift nothing, yet its vacuum step lies 0.26 ± 0.05 V from that of the stack with no layer, for an unknown cause. So the zero of these shifts is unsure by about that much, and those from the blank were mostly more negative than the measured ones.", "threshold_shift_of_all_cells_V": {"mean": -0.906, "standard_error": 0.093, "cells": 125, "mean_from_the_stack_with_no_layer": -0.631}, "r2SCAN": {"vacuum_step_hafnia_less_silica_eV": -1.585, "slab_gap_eV": 2.233, "highest_filled_state_shares": {"O": 0.38, "Si": 0.03, "Hf": 0.0, "Ag": 0.59, "C": 0.0}, "lowest_empty_state_shares": {"O": 0.38, "Si": 0.04, "Hf": 0.0, "Ag": 0.57, "C": 0.0}, "threshold_shift_V": -0.245, "largest_force_left_eV_per_angstrom": 0.543, "dopants": {"Ag": {"effective_coordination_number": 2.9, "oxygen_bond_angstrom": 2.254, "share_of_its_oxygens_on_Si": 0.77, "share_of_its_oxygens_on_Hf": 0.23}, "C": {"effective_coordination_number": 2.0, "oxygen_bond_angstrom": 1.16, "share_of_its_oxygens_on_Si": 0.0, "share_of_its_oxygens_on_Hf": 0.0}}, "Si_O_Si_bridges": 43, "oxygens_on_one_Si": 10, "O_O_bonds": 0}, "structure_from_the_learned_potentials": {"cell_angstrom": [10.5, 10.5, 29.0], "elements": "O O Si O O Si O O O O Si Si O Si O O Si Si Si O Si O O O Si Si O O O O Si Si O O O O Si O O O O O Si O Si Si O Si O O O O Si O O O O O O O O Si O Si Si Si O O Si O O O O O Hf O O O O O O Hf Hf Hf Hf O Hf Hf O O O O O O O Hf O Hf O O O O O O Hf O Hf Hf O O Hf O Hf O O O O O Hf Hf Hf O O Hf O O O Hf O O O Hf Hf O O Hf O O O O Hf Hf O O O O O O Ag Ag O O C O C Ag Ag Ag Ag", "tags": "100111001101111001110010100101000110100000010100001100010110011111110101211221212111122111112222212112211222112221221111111122221112212212112222111111111111111", "positions_angstrom": [[10.185, 5.866, 10.293], [4.109, 6.675, 7.467], [1.584, 4.051, 7.99], [8.913, 10.193, 12.264], [8.661, 4.883, 12.089], [0.937, 4.921, 10.798], [2.352, 7.379, 5.714], [8.678, 5.124, 7.607], [4.272, 0.958, 10.872], [8.687, 3.425, 9.724], [1.629, 8.667, 6.435], [8.832, 6.24, 11.178], [4.286, 9.104, 12.169], [1.467, 9.053, 9.588], [7.683, 0.862, 14.408], [1.655, 8.47, 8.061], [7.398, 9.168, 8.523], [3.964, 8.235, 10.806], [8.84, 1.003, 13.211], [0.481, 5.634, 16.275], [3.836, 0.393, 6.292], [2.869, 3.189, 7.522], [4.773, 6.868, 10.777], [0.127, 3.354, 7.826], [1.146, 4.167, 16.297], [7.943, 5.652, 6.243], [7.91, 9.407, 5.423], [10.471, 9.251, 10.161], [6.96, 10.434, 7.603], [2.343, 8.097, 10.583], [5.672, 6.67, 7.887], [6.789, 10.482, 5.982], [5.194, 10.15, 5.742], [2.107, 0.073, 9.621], [5.905, 2.069, 15.976], [5.534, 3.272, 6.649], [9.111, 9.161, 11.057], [0.074, 8.82, 5.947], [6.182, 8.06, 8.583], [6.534, 6.389, 6.556], [7.602, 4.289, 5.371], [2.514, 9.981, 6.04], [3.943, 3.288, 6.293], [4.369, 9.256, 9.599], [9.007, 8.393, 6.149], [4.189, 0.217, 12.424], [3.984, 0.674, 7.898], [2.973, 6.073, 6.461], [8.116, 2.613, 7.274], [3.692, 1.853, 5.538], [0.173, 3.517, 11.362], [1.815, 4.357, 9.558], [9.042, 3.619, 8.122], [3.614, 4.779, 5.639], [7.008, 1.477, 5.338], [7.383, 6.424, 10.544], [8.846, 6.849, 5.596], [1.913, 5.572, 11.846], [10.248, 1.28, 13.879], [8.65, 8.45, 7.748], [5.913, 5.393, 8.855], [3.728, 0.222, 9.451], [8.434, 2.246, 12.192], [9.012, 3.47, 11.332], [6.143, 0.722, 15.015], [5.911, 5.685, 10.481], [9.131, 7.707, 11.79], [5.694, 4.431, 11.387], [7.038, 2.917, 6.108], [7.882, 9.483, 10.025], [1.665, 5.462, 7.212], [5.277, 0.652, 13.592], [0.502, 6.009, 23.656], [6.798, 9.7, 19.216], [2.736, 4.198, 19.536], [8.142, 7.75, 21.647], [5.422, 0.755, 21.842], [1.298, 7.908, 17.967], [8.187, 2.498, 23.601], [1.496, 4.011, 17.915], [0.497, 2.509, 23.661], [5.289, 9.345, 17.896], [2.688, 7.781, 19.495], [0.064, 6.163, 18.203], [5.358, 6.002, 18.407], [0.495, 9.512, 23.662], [6.895, 4.25, 23.228], [7.901, 7.748, 19.466], [9.275, 9.476, 20.021], [7.501, 7.444, 14.586], [6.755, 6.009, 19.86], [1.546, 2.421, 19.776], [8.143, 4.247, 21.643], [8.187, 9.495, 23.607], [5.422, 4.255, 21.838], [1.644, 7.76, 23.233], [0.172, 0.757, 21.845], [2.834, 0.747, 19.475], [2.892, 7.766, 21.646], [4.09, 2.533, 19.905], [9.253, 2.492, 20.012], [8.142, 0.746, 21.649], [5.422, 7.758, 21.84], [9.332, 0.722, 18.059], [5.302, 2.66, 17.894], [0.17, 7.759, 21.846], [4.307, 2.505, 22.128], [6.893, 7.75, 23.231], [2.656, 8.851, 15.219], [2.772, 0.613, 13.069], [1.642, 0.76, 23.236], [8.192, 5.994, 23.602], [9.558, 2.504, 22.13], [5.855, 9.973, 16.035], [5.746, 2.503, 23.656], [2.938, 9.511, 23.606], [4.335, 0.779, 17.998], [1.551, 5.976, 19.594], [7.941, 4.281, 19.48], [0.149, 9.518, 18.453], [0.083, 2.438, 18.351], [4.098, 4.315, 17.988], [4.042, 7.691, 17.935], [8.027, 0.747, 19.588], [2.893, 4.258, 21.642], [2.943, 6.01, 23.597], [2.94, 2.513, 23.604], [9.56, 6.004, 22.129], [1.543, 9.556, 19.878], [9.319, 7.832, 18.023], [4.046, 6.01, 19.989], [9.556, 9.506, 22.133], [6.891, 0.75, 23.233], [6.54, 7.6, 17.888], [5.749, 6.003, 23.652], [4.31, 6.006, 22.124], [9.248, 6.078, 19.941], [0.172, 4.254, 21.844], [6.809, 2.29, 19.186], [4.073, 9.469, 19.87], [1.647, 4.257, 23.231], [4.305, 9.507, 22.131], [5.745, 9.503, 23.659], [2.893, 0.764, 21.649], [1.38, 0.655, 17.874], [9.444, 4.269, 18.199], [0.113, 2.894, 16.255], [2.531, 3.973, 15.513], [0.924, 0.61, 15.57], [2.316, 4.768, 13.623], [8.03, 5.427, 15.596], [3.93, 6.948, 14.858], [3.294, 7.897, 15.028], [6.585, 4.405, 17.898], [7.77, 6.435, 15.08], [8.397, 2.908, 15.714], [3.063, 2.167, 14.527], [1.386, 1.984, 12.252], [3.773, 3.48, 11.518]]}, "structure_after_r2SCAN": {"cell_angstrom": [10.5, 10.5, 29.0], "elements": "O O Si O O Si O O O O Si Si O Si O O Si Si Si O Si O O O Si Si O O O O Si Si O O O O Si O O O O O Si O Si Si O Si O O O O Si O O O O O O O O Si O Si Si Si O O Si O O O O O Hf O O O O O O Hf Hf Hf Hf O Hf Hf O O O O O O O Hf O Hf O O O O O O Hf O Hf Hf O O Hf O Hf O O O O O Hf Hf Hf O O Hf O O O Hf O O O Hf Hf O O Hf O O O O Hf Hf O O O O O O Ag Ag O O C O C Ag Ag Ag Ag", "tags": "100111001101111001110010100101000110100000010100001100010110011111110101211221212111122111112222212112211222112221221111111122221112212212112222111111111111111", "positions_angstrom": [[10.093, 5.837, 10.128], [4.109, 6.675, 7.467], [1.584, 4.051, 7.99], [9.289, 10.262, 12.123], [8.686, 4.917, 12.036], [0.874, 4.978, 10.723], [2.352, 7.379, 5.714], [8.678, 5.124, 7.607], [4.408, 0.895, 10.738], [8.634, 3.443, 9.689], [1.629, 8.667, 6.435], [8.826, 6.266, 11.097], [4.265, 9.068, 12.092], [1.476, 9.056, 9.558], [7.942, 0.719, 14.205], [1.655, 8.47, 8.061], [7.398, 9.168, 8.523], [3.904, 8.18, 10.76], [9.019, 1.063, 13.048], [1.023, 5.536, 15.727], [3.836, 0.393, 6.292], [2.869, 3.189, 7.522], [4.697, 6.798, 10.763], [0.127, 3.354, 7.826], [1.993, 4.244, 15.83], [7.943, 5.652, 6.243], [7.91, 9.407, 5.423], [10.448, 9.229, 9.971], [6.96, 10.434, 7.603], [2.285, 8.08, 10.582], [5.672, 6.67, 7.887], [6.789, 10.482, 5.982], [5.194, 10.15, 5.742], [2.127, 0.066, 9.637], [6.058, 1.964, 15.566], [5.534, 3.272, 6.649], [9.18, 9.17, 10.958], [0.074, 8.82, 5.947], [6.182, 8.06, 8.583], [6.534, 6.389, 6.556], [7.602, 4.289, 5.371], [2.514, 9.981, 6.04], [3.943, 3.288, 6.293], [4.293, 9.158, 9.517], [9.007, 8.393, 6.149], [4.307, 0.184, 12.276], [3.984, 0.674, 7.898], [2.973, 6.073, 6.461], [8.116, 2.613, 7.274], [3.692, 1.853, 5.538], [0.171, 3.538, 11.272], [1.84, 4.398, 9.555], [9.042, 3.619, 8.122], [3.614, 4.779, 5.639], [7.008, 1.477, 5.338], [7.345, 6.484, 10.556], [8.846, 6.849, 5.596], [1.613, 5.77, 11.84], [10.377, 1.59, 13.726], [8.65, 8.45, 7.748], [5.913, 5.393, 8.855], [3.738, 0.16, 9.402], [8.431, 2.248, 12.063], [9.017, 3.498, 11.264], [6.421, 0.615, 14.704], [5.909, 5.697, 10.471], [9.186, 7.723, 11.695], [5.78, 4.434, 11.394], [7.038, 2.917, 6.108], [7.871, 9.5, 10.032], [1.665, 5.462, 7.212], [5.524, 0.561, 13.3], [1.211, 5.902, 23.154], [7.528, 9.587, 18.751], [3.409, 4.161, 19.071], [8.852, 7.643, 21.145], [6.131, 0.647, 21.34], [1.977, 7.759, 17.48], [8.896, 2.391, 23.1], [2.112, 4.211, 17.49], [1.206, 2.402, 23.159], [5.922, 9.218, 17.54], [3.361, 7.661, 19.023], [0.775, 6.042, 17.73], [6.06, 5.885, 17.93], [1.204, 9.404, 23.16], [7.604, 4.142, 22.727], [8.601, 7.644, 18.95], [10.005, 9.379, 19.513], [7.518, 7.255, 13.999], [7.475, 5.892, 19.353], [2.255, 2.374, 19.184], [8.852, 4.14, 21.142], [8.896, 9.388, 23.106], [6.131, 4.147, 21.337], [2.354, 7.653, 22.731], [0.881, 0.65, 21.343], [3.48, 0.642, 18.999], [3.602, 7.658, 21.144], [4.781, 2.458, 19.442], [9.989, 2.387, 19.505], [8.852, 0.639, 21.147], [6.131, 7.65, 21.339], [10.044, 0.636, 17.53], [5.911, 2.557, 17.52], [0.879, 7.652, 21.344], [5.016, 2.398, 21.626], [7.602, 7.643, 22.73], [3.28, 9.04, 15.098], [2.962, 0.736, 12.951], [2.352, 0.652, 22.734], [8.901, 5.887, 23.1], [10.267, 2.397, 21.628], [6.243, 9.82, 15.651], [6.455, 2.396, 23.154], [3.647, 9.404, 23.104], [4.994, 0.646, 17.651], [2.221, 5.928, 19.228], [8.642, 4.128, 18.945], [0.851, 9.406, 17.934], [0.808, 2.335, 17.766], [4.734, 4.218, 17.536], [4.703, 7.559, 17.475], [8.764, 0.646, 19.077], [3.602, 4.15, 21.141], [3.652, 5.902, 23.095], [3.649, 2.405, 23.103], [10.269, 5.896, 21.628], [2.236, 9.434, 19.374], [9.999, 7.72, 17.521], [4.751, 5.908, 19.511], [10.265, 9.399, 21.632], [7.6, 0.642, 22.731], [7.209, 7.501, 17.424], [6.458, 5.896, 23.151], [5.019, 5.899, 21.622], [9.96, 5.913, 19.401], [0.881, 4.147, 21.343], [7.519, 2.154, 18.697], [4.771, 9.328, 19.425], [2.356, 4.15, 22.729], [5.014, 9.4, 21.63], [6.454, 9.395, 23.158], [3.602, 0.656, 21.148], [2.074, 0.532, 17.404], [10.056, 4.063, 17.574], [1.266, 2.776, 15.759], [3.415, 4.34, 15.113], [1.675, 0.61, 14.922], [2.812, 5.003, 13.218], [8.336, 5.37, 15.078], [4.35, 7.106, 14.398], [3.816, 8.071, 14.747], [7.221, 4.262, 17.439], [7.936, 6.312, 14.517], [9.722, 3.528, 14.668], [3.987, 2.486, 14.147], [1.631, 2.253, 12.253], [3.984, 3.323, 11.296]]}, "run_times": ["melt and quench of 2 cells with the learned potential PET-MAD, 64 runs (159 atoms): 2,135 to 7,452 s each on 4 vCPUs (AMD EPYC, Intel Xeon).", "r²SCAN relaxation, 126 runs (159 atoms): 114 to 886 s each on 16 vCPUs (AMD EPYC, Intel Xeon).", "HSE06 single point, 4 runs (159 atoms): 567 to 666 s each on 16 vCPUs (AMD EPYC, Intel Xeon)."]}